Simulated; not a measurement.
{"formula": "ErTiGe", "space_group": "P4/nmm", "property": "plasma frequency and Fermi velocity", "method": {"name": "r²SCAN", "program": "Our DFT code and BoltzTraP2 26.3.1", "known_error": "In our tests on 28 metals, its plasma frequencies missed the measured ones by 13% in the median and were mostly too high, most of all in the magnets Fe and FeSn, at 1.7 and 2.6 times the measured."}, "notes": ["BoltzTraP2 interpolated the bands from 405 irreducible k-points. The sums over the Fermi surface are at 300 K, without spin–orbit coupling. The plasma frequency is Drude's, unscreened. All electrons are taken to have one mean free path λ, which isn't calculated. Correlations that make electrons heavier are left out.", "These are the figures of the magnetic order that is given, and can change much with that order.", "The remaining notes are on the crystal's structure and ground state.", "Er is calculated as trivalent, with its 4f electrons held in the core, so their moment and levels are left out. Its PAW file is pslibrary's, regenerated with an added f projector that was set by agreement with VASP.", "r²SCAN can give a metal moments that are too large, or that the real one lacks, and can choose the wrong order."], "caution": "The crystal's structure or ground state is in some doubt; see the notes after the results.", "structure": {"origin_choice": 2, "cell": {"a": 4.015, "c": 7.628}, "sites": [["Er", "2c", 0.25, 0.25, 0.3473], ["Ti", "2a", 0.75, 0.25, 0], ["Ge", "2c", 0.25, 0.25, 0.7535]], "relaxed_in": "r²SCAN", "starting_structure": "a measured one from the Crystallography Open Database"}, "values": {"plasma_frequency_eV": 2.84, "rms_fermi_velocity_1e5_m_per_s": 4.07, "resistivity_times_mean_free_path_1e-16_ohm_m2": 25.9, "lowest_plasma_frequency_eV": 1.61, "highest_plasma_frequency_eV": 3.29, "resistivity_times_mean_free_path_along_best_axis_1e-16_ohm_m2": 19.6, "resistivity_times_mean_free_path_along_worst_axis_1e-16_ohm_m2": 70.9, "spin_polarisation_of_current_percent": -12}, "ground_state": {"method": "r²SCAN", "program": "our DFT code", "energy_above_hull_meV_per_atom": 0, "magnetic_order_without_4f_moments": "ferromagnetic"}, "notes_on_the_results": {"notes": ["The plasma frequency is 3.29 eV in the ab plane and 1.61 along c, with a root mean square of 2.84.", "The resistivity times λ is 19.6 × 10⁻¹⁶ Ω m² in the ab plane and 70.9 along c, with a harmonic mean of 25.9.", "The mean plasma frequency is 1.89 eV for the majority spin and 2.12 eV for the minority spin, which add in squares. In these sums the two spins have 0.13 and 0.25 states per eV and atom, with root-mean-square velocities of 4.63 and 3.75 × 10⁵ m/s. With one relaxation time, the current's spin polarisation is 12%, in favour of the minority spin.", "The remaining notes are on the crystal's structure and ground state.", "Learned potentials relaxed some other structures of this formula and put them higher, and DFT didn't calculate them, so one may still be lower."]}, "run_times": {"this_property": ["Our DFT code, r²SCAN single point with band energies, 5 runs (6 atoms, 1,024 k-points, spin-polarised): from 16 s (bands at 72 k-points) to 23 s (bands at 405 k-points) on 16 vCPUs (AMD EPYC), summing to 91 s.", "BoltzTraP2, band interpolation and Boltzmann transport, 3 runs (6 atoms, 10 bands): from 4 s (72 irreducible k-points) to 5 s (405 irreducible k-points) on 4 vCPUs, summing to 13 s.", "Together these used 25 vCPU-minutes."]}}